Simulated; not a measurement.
{"formula": "Mg2Cd2Te3Se", "space_group": "C2", "property": "point defect", "of": {"defect": "Mg vacancy"}, "method": {"name": "HSE06 supercell at one k-point, with the atoms held where r²SCAN+rVV10 left them after a search in PBEsol, and corrected for its size", "program": "VASP 6.6.1, with our DFT code for the band gap and the permittivities, and pydefect 0.10.1 for the correction", "known_error": "This sort of defect wasn't checked systematically, but donors' levels deeper than 0.1 eV were 0.3 eV from measured ones on average, and anion vacancies' 0.5 eV; it binds localised holes less deeply than our study in r²SCAN, by up to 2 eV in the widest gaps."}, "notes": ["Charges from +4 to −2 were calculated, in a supercell of 48 atoms whose images lie 11.9 Å apart. There, at one mean-value k-point, away from Γ, VASP relaxed 52 defect structures with PBEsol, and then, with r²SCAN+rVV10, the best at each charge that the defect held. A relaxation stops, often at its first step in the second functional, once it is predicted to gain under 4 meV more in the first or 8 meV in the second, and that gain is counted. One that runs out of steps may have up to 50 meV left. The size correction (after Kumagai and Oba) uses a static permittivity of 8.5 to 8.6 by axis.", "At a charge of 0 or above, the vacancy's holes can bond the anions around it in many ways. So further starting structures brought those anions together, or moved one towards the empty site. The most promising new structures, if any, were also relaxed in r²SCAN+rVV10, and count where it finds them clearly lower. A still lower one isn't ruled out.", "The remaining notes are on the crystal's structure and ground state.", "The gap in r²SCAN+rVV10 is typically 20 to 30% too narrow, by our tests.", "With spin–orbit coupling a gap in r²SCAN+rVV10 is usually too narrow, so it needn't be nearer the real one than the gap without."], "caution": "Some of these results are doubtful; see the notes after them.", "structure": {"cell": {"a": 14.217, "b": 6.359, "c": 6.354, "beta": 116.51}, "sites": [["Mg", "4c", 0.1182, 0, 0.3837], ["Cd", "4c", 0.1219, 0.5252, 0.8632], ["Te", "2a", 0, 0.2572, 0], ["Te", "4c", 0.2498, 0.2652, 0.7406], ["Se", "2b", 0, 0.77, 0.5]], "relaxed_in": "r²SCAN+rVV10", "starting_structure": "a calculated one from the Open Quantum Materials Database"}, "values": {"host_band_gap_eV": 2.32, "stable_charges": [2, 0, -2], "further_charges_may_be_stable": true, "transition_levels": [{"charges": "+2/0", "above_valence_band_eV": 0.54, "below_conduction_band_eV": 1.79}, {"charges": "0/-2", "above_valence_band_eV": 0.97, "below_conduction_band_eV": 1.35}]}, "ground_state": {"method": "r²SCAN+rVV10", "program": "our DFT code", "energy_above_hull_meV_per_atom": 42, "magnetic_order": "none"}, "notes_on_the_results": {"notes": ["VASP then ran HSE06 on six of the defect's structures and on the perfect cell, with the atoms held. Those are the states that were stable in r²SCAN or might become so. The valence-band top is the perfect cell's highest level, moved by r²SCAN's step from its k-point to the true top, and the gap of 2.3 eV is HSE06's by our DFT code. These values leave out spin–orbit coupling, which narrows the ground state's gap by 0.20 eV.", "A hybrid can put a charge's structures and spins in another order than r²SCAN+rVV10 does, and tends to favour bonds between anions. So any other one that r²SCAN+rVV10 had relaxed was to be repeated too, if by r²SCAN+rVV10's differences of energy it would come within 0.2 eV of being stable in HSE06, within 0.5 eV at a charge that HSE06 hadn't yet run, or within 0.8 eV where it has more such bonds than r²SCAN+rVV10's choice. That added three runs, at a charge of +2 and +1. For the charge of +2, a state with one more such bond lies 0.08 eV below the first one that HSE06 ran, and takes its place. r²SCAN+rVV10 had put it about as low as its own choice. Two further states at a charge of +1 were left out, since r²SCAN+rVV10 holds their carriers only loosely. One of them may be stable all the same.", "As the Fermi level rises through the gap, the defect's charge goes from +2 to 0, then −2. (+2/0) lies 0.54 eV above the valence-band top and 1.79 eV below the conduction-band bottom. It takes more than one electron at once, and there the charge +1 lies at most 0.54 eV higher (which is what a free hole adds to the charge of 0), so the size of any negative U isn't known. (0/−2) lies 0.97 eV above the valence-band top and 1.35 eV below the conduction-band bottom. It takes more than one electron at once, but there the charge −1 lies 0.02 eV higher, so near that a negative U isn't shown.", "Counting from the valence-band top, the study from r²SCAN+rVV10's energies, in the same gap, has (+2/0) at 0.42 eV; (0/−1) unsettled at 0.52 eV; (−1/−2) at 1.22 eV. That study's energy at a charge of −1 isn't plain r²SCAN's, whose self-interaction tends to spread a carrier. The trapped hole's energy is taken from its orbital, as calculated in the same structure without that carrier.", "At a charge of −2, its nearest Se (at first 2.57 Å away) moves about 0.15 Å inwards, and its 3 nearest Te (at first 2.78 Å away) move about 0.25 Å inwards. At a charge of 0, its nearest Se (at first 2.57 Å away) moves about 0.15 Å inwards, and its 3 nearest Te (at first 2.78 Å away) move by 0.2 to 0.6 Å inwards, and two Te have formed a bond of 2.85 Å. At a charge of +2, one Te atom nearby moves 3.4 Å, into the empty site, and then has 1 Se at 2.85 Å and 2 Te at 2.92 Å.", "With self-interaction taken out, the study in r²SCAN traps a hole 1.22 eV from the valence-band top, at a charge of −1. Methods can differ by half an eV or more on such a carrier, even on one structure.", "At a charge of +2 it has in effect become Te on Mg's site beside a vacancy of Te. No barrier to that change was calculated, so a plain vacancy may persist, with other levels. Only the nearest neighbours are listed, so longer bonds may be left out."]}, "run_times": {"this_property": ["Our DFT code, r²SCAN single point, 2 runs (8 atoms): 16 s (32 k-points) and 25 s (147 k-points) on 4 vCPUs (Intel Xeon).", "Our DFT code, r²SCAN single point with band energies, 2 runs (8 atoms, 32 k-points): 8 s (bands at 5 k-points) and 28 s (bands at 85 k-points) on 4 vCPUs (Intel Xeon 6975P-C).", "Our DFT code, HSE06 single point (8 atoms, 32 k-points): 58 s on 16 vCPUs (AMD EPYC).", "Our DFT code, r²SCAN single point with band energies (8 atoms, 75 k-points, bands at 4 k-points): 17 s on 4 vCPUs (AMD EPYC).", "Our DFT code, r²SCAN DFPT Γ-point phonons, permittivity and Born charges with their ground state (8 atoms, 60 k-points, 6×6×6 k-mesh for the density and further k-points of its own for the field's response): 1.8 min on 16 vCPUs (AMD EPYC).", "pydefect, finite-size charge corrections, 61 runs: 1 to 3 s each on 4 vCPUs, summing to 2.4 min.", "Its runs, timed or not, include those on the perfect crystal, and the semilocal search for the defect's structures."]}}